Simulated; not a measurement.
{"property": "charge levels of a point defect", "host": "anatase TiO₂", "formula": "TiO2", "space_group": "I4_1/amd", "defect": "F on a site of O", "symbol": "F_O", "method": "The defects' values and the gaps are calculated by DFT, and not measured. The main ones are the hybrid HSE06's, with r²SCAN's beside them where those were obtained. The program is the DFT code, a plane-wave PAW code, at 420 eV, with one mean-value k-point in each supercell. In every functional the cell is held at r²SCAN's lattice, and the host's sites and the distances between them are r²SCAN's. At each charge r²SCAN relaxed many starts in the small cell (sites, bonds made or broken, spins and random moves), and the best of those in the main cell. HSE06 then relaxed the best few at the charges that might be stable, with further starts where a carrier might settle on one atom. Charged cells have Kumagai and Oba's correction (Phys. Rev. B 89, 195205), by our own code, with the static permittivity. Band edges are the perfect crystal's in the same functional, a hybrid's from a coarse mesh plus r²SCAN's change to a fine one, and they aren't shifted to the measured gap. As a check of the size, r²SCAN's lowest structures were relaxed again in the large cell. There is no spin–orbit coupling, dispersion term or vibrational energy. Each run's spin is collinear and fixed. Open shells with no net spin were tried only on dangling bonds in a covalent crystal, or where some moments had turned over by themselves. Holes on separate anions were mostly tried only with parallel spins, so their net spin is undecided.", "known_error": "Against 60 measured levels of pairs, most of them in Si and none a deep one in an oxide, this method's HSE06 missed by 0.09 eV on average and by at most 0.42, so close levels or spins may be in the wrong order, and 14 of the 60 came out metastable or at or beyond a band's edge. Against 18 measured binding energies HSE06 missed by 0.21 eV on average and by at most 0.74, nearly always binding too strongly. Other functionals' values weren't checked against measurements. Levels in wide-gap oxides and nitrides are probably less sure, since they move with the share of exact exchange. The large cell moved about 95% of r²SCAN's levels and bindings by 0.09 eV or less, though it tends to move a layered host's further. Searching 61 defects again, with three times the random moves, found a lower state in HSE06 for 5 of them, by 0.2 to 0.5 eV, and at 7 of 183 stable charges.", "definitions": "Each charge has the lowest sites, shape and spin that were found for it, so a level may join states on unlike sites. Levels are thermodynamic. Stable charges, structures and unlabelled values are HSE06's. A level at or just beyond an edge is of a localised state, and may lie inside the real gap, above all where HSE06's is too narrow. Another functional's values are for the same charges, from its own valence band, and may lie outside its own gap. They're left out where no such state was obtained in it, or its lowest isn't counted. A state isn't counted if a carrier has over 30% of its weight spread on the far half of the atoms, so shallow, hydrogen-like levels are missing, and such a donor or acceptor shows as charged across the gap. Nor is one in which the host breaks down at an extreme charge, by joining its anions with more holes than the parts bring or by further atoms leaving their sites, though most that have a milder charge's shape do count, as do most pairs with v_O at +2. Such states weren't searched in full. A state's energy is its cell's less the perfect cell's, with its electrons exchanged at the valence band's top and no reservoir for its atoms. Its nearest atoms are in Å from its middle. An atom's moment is the spin in its share of the cell, which can be a neighbour's dangling bond's. A small v is a vacancy.", "band_gap_eV": {"HSE06": 3.65, "r2SCAN": 2.53}, "stable_charges_in_HSE06": [1], "charge_transition_levels": [], "states": [{"method": "HSE06", "charge": 1, "stable_for_fermi_levels_eV": [0.0, 3.65], "net_spin_μB": 0, "structure": "One F lies on a 3-fold site of O, with 3 Ti at 2.07 to 2.21 Å and 2 O at 2.45 Å.", "energy_eV": {"HSE06": -244.612}, "of_which_Kumagai_Oba_correction_eV": 0.022, "nearest_atoms": ["F 0.00 0.00 0.00", "Ti 2.04 0.00 0.33", "Ti -2.05 0.01 0.33", "Ti 0.00 0.00 -2.21", "O 1.85 0.00 -1.61", "O -1.85 0.00 -1.61"]}, {"method": "HSE06", "charge": 0, "stable_for_fermi_levels_eV": null, "net_spin_μB": 1, "structure": "One F lies on a 3-fold site of O, with 3 Ti at 2.11 to 2.13 Å and 2 O at 2.48 Å. Its largest moments, in μB, are 0.71 on Ti.", "energy_eV": {"HSE06": -240.748}, "of_which_Kumagai_Oba_correction_eV": 0}], "search": {"charges_tried": [-1, 0, 1], "r2SCAN_relaxations_in_the_small_cell": 119, "r2SCAN_relaxations_in_the_main_cell": 3, "HSE06_relaxations": 5}, "host_crystal": {"lattice": "relaxed in r²SCAN", "primitive_cell_Å": ["-3.7778 0.0000 0.0000", "0.0000 -3.7778 0.0000", "1.8889 1.8889 4.7916"], "atoms_Å": ["Ti 0.0000 -0.9445 1.1979", "Ti -1.8889 -0.9445 3.5937", "O 0.0000 -2.8334 0.7885", "O -1.8889 0.9445 4.0031", "O 0.0000 -0.9445 3.1843", "O -1.8889 -0.9445 1.6073"], "static_permittivity_in_r2SCAN_xx_yy_zz": [57.0, 57.0, 27.0], "supercells": {"small": {"atoms": 72, "nearest_image_Å": 9.6}, "main": {"atoms": 162, "nearest_image_Å": 12.8, "matrix": [[2, -1, 2], [1, -2, -2], [4, 1, 1]], "k_point": [0.23, -0.23, -0.208]}, "large": {"atoms": 324, "nearest_image_Å": 16.5}}}, "notes_on_the_results": {"notes_with_values_in_HSE06_unless_they_name_another_method": ["In HSE06 the host traps a hole by itself, 0.51 eV from the band's edge, so a further one that a defect holds no more than 0.05 eV deeper isn't counted."]}, "run_times": ["search of many r²SCAN relaxations, four at a time, in the small cell, 3 runs (72 atoms): 325 to 881 s each on 16 vCPUs (AMD EPYC).", "r²SCAN relaxation, in the main cell, 4 runs: 55 to 152 s each on 8 vCPUs (AMD EPYC).", "HSE06 band edges, in the primitive cell (6 atoms): 9 s on 32 vCPUs (AMD EPYC).", "r²SCAN band edges, in the primitive cell, 2 runs (6 atoms): 6 to 23 s each on 32 vCPUs (AMD EPYC).", "HSE06 relaxation, in the main cell, 6 runs: 6 to 28 s each on one H100.", "r²SCAN relaxation, in the large cell, 2 runs: 5 to 7 s each on one H100."]}